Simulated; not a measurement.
{"formula": "Y2O3", "space_group": "Pbca", "property": "band gap", "method": {"name": "HSE06, without phonons or spin–orbit coupling, but for the values that name the coupling", "program": "dft"}, "notes": ["HSE06's band edges were sought on its k-mesh, at points where the ground state's bands lie at or near their edges, and where its own levels pointed to a narrower gap. So a place that symmetry doesn't fix is usually taken from those bands, and is only rough.", "Coordinates of k are in the reciprocal axes of the conventional cell."], "caution": "The crystal's structure or ground state is in some doubt; see the notes after the results.", "structure": {"cell": {"a": 5.775, "b": 5.945, "c": 16.665}, "sites": [["Y", "8c", 0.0022, 0.2079, 0.0705], ["Y", "8c", 0.0049, 0.2391, 0.8176], ["O", "8c", 0.1421, 0.6578, 0.5528], ["O", "8c", 0.1448, 0.1248, 0.2005], ["O", "8c", 0.2075, 0.5184, 0.875]], "relaxed_in": "r²SCAN", "starting_structure": "a calculated one from the Materials Project"}, "values": {"band_gap_eV": 6.1, "gap_type": "indirect", "valence_top_at": "near k = (0, 0.33, 0)", "conduction_bottom_at": "Γ", "least_direct_gap_eV": 6.13, "least_direct_gap_at": "Γ", "band_gap_with_spin_orbit_eV": 6.1}, "measured": ["Measured on Y2O3 (Ia-3): band gap 5.6 eV (approximate value).", "Measured on Y2O3 (cubic, Ia-3): band gap 5.6 eV.", "Measured on Y2O3 (Ia-3): band gap 5.8 eV.", "Measured on Y2O3 (Ia-3): band gap 5.6 eV (approximate)."], "ground_state": {"method": "r²SCAN", "program": "dft", "energy_above_hull_meV_per_atom": 58, "band_gap_eV": 5.15, "magnetic_order": "none"}, "notes_on_the_results": {"notes": ["Spin–orbit coupling doesn't change the gap in r²SCAN on this structure, and so is taken not to change HSE06's.", "The remaining notes are on the crystal's structure and ground state.", "The crystal lies 58 meV per atom above another structure of this formula, a measured one (COD 1513300) in space group Ia-3."], "on_the_method": {"known_error": "In our tests on 19 crystals other than halides to which it gave over 6 eV, HSE06 missed the measured gap, mostly an edge of absorption, by 0.65 eV on average, and was usually too narrow."}}, "run_times": {"this_property": ["HSE06 single point with band energies (40 atoms, 12 k-points, bands at 10 k-points): 35 s on 16 vCPUs (AMD EPYC).", "r²SCAN+SOC single point with band energies (40 atoms, 18 k-points, with a search for the band edges over many further k-points): 41 s on 16 vCPUs (AMD EPYC).", "Together these used 20 vCPU-minutes.", "Of these, the runs added for a study of the band edges with spin–orbit coupling (methods run: r²SCAN+SOC) used 11 vCPU-minutes.", "A calculation may also rest on runs that weren't added for it."]}}